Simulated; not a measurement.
{"material": "Ta₂Si on InAlP₂(001)", "family": "metallic compounds on III–V and II–VI semiconductors", "design": {"semiconductor": "InAlP2", "face": "(001)", "contact": "Ta2Si"}, "name": "Ta₂Si on InAlP₂(001)", "semiconductor": "InAlP2", "semiconductor_face": "(001)", "contact": "Ta2Si", "contact_structure": "CuAl₂ type", "contact_space_group": "I4/mcm", "spin": "none, so any magnetic order is left out", "terminating_element": null, "segregated_element": null, "method": "Periodic cells of alternating semiconductor and contact, each with two interfaces and its own orientation of the contact, which takes the strain. The learned potential PET-MAD chose each cell's endings and arrangement. Our DFT code then relaxed all but the semiconductor's middle in r²SCAN (PAW, 480 eV). A barrier joins r²SCAN's Fermi level to the bulk's HSE06 band edges through the electrostatic potential in that middle, with spin–orbit coupling in the valence edge. It and the interface energy are means of the cell's two interfaces. The interface energy is against the bulk semiconductor and the strained contact, whose strain energy is the learned potential's, at the chemical potentials given, which are in the middle of any range that is left free, and against the pure element for any added atoms. That with no reservoir has each cell at the potentials that favour it least, of those that the two crystals allow with the difference between the two mixed elements held as given. A relaxation has settled once its forces are under 0.12 eV/Å and the next step promises under 0.03 eV, or once they are under 0.35 eV/Å and two steps have gained under 0.03 eV.", "check_against_measurements": {"summary": "This method failed its comparison with measurements on such contacts. Against 47 published barriers of cleanly laid contacts on III–V crystals, nearly all pure metals and two on an antimony-covered face, it was 0.30 eV off (root mean square), and 0.19 eV too low on average. The difference between two contacts on one crystal was 0.22 eV off, which is worse than the 0.17 eV of predicting none, though the difference between two semiconductors under one metal did beat that. These compounds, the ordered alloys and interface energies are unchecked. So these values are this method's, and aren't known to be a real contact's.", "properties": {}}, "notes": ["every interface is clean and at 0 K; the search lets the outer 3 to 4 Å of each crystal mix, which for a reactive metal can take up most or all of the contact, as that may be only 11 Å thick", "the search is short and can miss the lowest arrangement, and the barriers have no image lowering or band bending", "the k-mesh is shifted to leave out the zone's centre, so states at a band's very edge aren't sampled; a negative barrier means that the Fermi level lies in the band, and its size is rough", "VASP supplied the band edges' small steps from the k-mesh to the true extrema, and the spin–orbit shift", "the two mixed elements' chemical potentials differ as the energies of formation of InP and AlP do, or as nearly as the contact allows", "InAlP₂ is an ordered crystal, which stands for the alloy with equal parts"], "caution": "Some of these results are doubtful; see the notes after them.", "electron_barrier_eV": 1.01, "hole_barrier_eV": 1.22, "hse06_band_gap_eV": 2.23, "interface_energy_J_per_m2": 1.03, "interface_energy_with_no_reservoir_J_per_m2": 1.46, "values_are": "means over the cells", "cells_without_a_result": 0, "barrier_standard_error_eV": 0.22, "barrier_standard_error_is": "from these cells' scatter", "chemical_potentials_against_the_elements_eV": {"In": -0.36, "Al": -1.1, "P": -0.36, "Ta": -0.46, "Si": -0.92}, "cells": [{"contact_face": "(001)", "contact_strains_percent": [2.9, 2.9], "area_angstrom2": 80.5, "formula": "Al20In20P45Si20Ta49", "electron_barrier_eV": 0.8, "hole_barrier_eV": 1.44, "interface_energy_J_per_m2": 0.98, "rough_electron_barriers_at_the_semiconductors_upper_and_lower_faces_from_the_field_in_its_middle_eV": [1.13, 0.46], "k_mesh": [4, 4, 1], "largest_force_eV_per_angstrom": 0.076, "relaxation_settled": true, "thickest_mixed_layer_angstrom": 0.4, "contact_atoms": 69, "contact_atoms_over_3.6_angstrom_from_the_semiconductors": 48, "structure_from_the_learned_potential": {"lattice_angstrom": [[4.012, 8.024, 0.0], [-8.024, 4.012, 0.0], [0.03, 1.86, 38.39]], "species": ["Ta", "Ta", "Ta", "Ta", "Ta", "Ta", "Ta", "Ta", "Si", "Si", "Si", "Si", "Ta", "Ta", "Ta", "Ta", "Ta", "Ta", "Ta", "Ta", "P", "P", "Ta", "P", "P", "P", "In", "In", "In", "In", "In", "P", "P", "P", "P", "P", "Al", "Al", "Al", "Al", "Al", "P", "P", "P", "P", "P", "In", "In", "In", "In", "In", "P", "P", "P", "P", "P", "Al", "Al", "Al", "Al", "Al", "P", "P", "P", "P", "P", "In", "In", "In", "In", "In", "P", "P", "P", "P", "P", "Al", "Al", "Al", "Al", "Al", "P", "P", "P", "P", "P", "In", "In", "In", "In", "In", "P", "P", "P", "P", "P", "Al", "Al", "Al", "Al", "Al", "P", "P", "P", "P", "P", "Ta", "Ta", "Ta", "Ta", "Ta", "Ta", "Ta", "Ta", "Si", "Si", "Si", "Si", "Ta", "Ta", "Ta", "Ta", "Ta", "Ta", "Ta", "Ta", "Si", "Si", "Si", "Si", "Ta", "Ta", "Ta", "Ta", "Ta", "Ta", "Ta", "Ta", "Si", "Si", "Si", "Si", "Ta", "Ta", "Ta", "Ta", "Ta", "Ta", "Ta", "Ta", "Si", "Si", "Si", "Si"], "cartesian_positions_angstrom": [[-4.389, 10.319, -15.607], [0.265, 6.366, -15.604], [0.324, 9.744, -15.605], [-0.314, 1.662, -15.6], [-2.32, 7.66, -15.582], [-5.75, 4.381, -15.582], [-5.68, 7.728, -15.578], [-2.393, 4.308, -15.577], [1.979, 8.028, -14.464], [-4.038, 6.02, -14.277], [-0.026, 4.012, -14.254], [-2.032, 10.032, -14.25], [-1.654, 5.807, -13.25], [-6.417, 6.244, -13.244], [-4.274, 3.667, -13.202], [-3.797, 8.374, -13.208], [-3.775, 11.719, -13.186], [-0.286, 8.354, -13.179], [1.663, 5.731, -13.144], [-1.711, 2.293, -13.126], [1.983, 8.012, -11.944], [-2.4, 4.069, -11.503], [-4.035, 6.022, -11.502], [-5.666, 7.987, -11.498], [-6.045, 4.274, -11.453], [-2.03, 7.772, -11.455], [-1.983, 10.037, -10.091], [-2.011, 1.886, -9.981], [2.041, 6.154, -9.968], [-6.194, 6.137, -9.594], [-1.837, 5.915, -9.603], [-0.022, 10.016, -8.407], [-3.956, 10.05, -8.409], [-4.01, 6.02, -8.266], [-0.166, 2.027, -8.2], [0.17, 6.01, -8.214], [-4.024, 3.96, -7.031], [-3.99, 8.082, -7.032], [0.006, 8.075, -7.001], [-4.009, 11.994, -6.998], [0.004, 4.021, -6.902], [-6.014, 4.002, -5.721], [2.045, 4.009, -5.703], [2.01, 8.022, -5.712], [-2.036, 4.016, -5.701], [-2.0, 8.032, -5.722], [-2.006, 10.03, -4.14], [-6.018, 6.018, -4.14], [2.006, 6.018, -4.14], [-2.006, 2.006, -4.14], [-2.006, 6.018, -4.14], [0.0, 10.03, -2.588], [-4.012, 6.018, -2.588], [-4.012, 10.03, -2.588], [0.0, 2.006, -2.588], [0.0, 6.018, -2.588], [-4.012, 4.012, -1.294], [-4.012, 8.024, -1.294], [0.0, 0.0, -1.294], [0.0, 4.012, -1.294], [0.0, 8.024, -1.294], [-6.018, 4.012, 0.0], [2.006, 4.012, 0.0], [2.006, 8.024, 0.0], [-2.006, 4.012, 0.0], [-2.006, 8.024, 0.0], [-2.006, 10.03, 1.552], [-6.018, 6.018, 1.552], [2.006, 6.018, 1.552], [-2.006, 2.006, 1.552], [-2.006, 6.018, 1.552], [0.0, 10.03, 3.104], [-4.012, 6.018, 3.104], [-4.012, 10.03, 3.104], [0.0, 2.006, 3.104], [0.0, 6.018, 3.104], [-4.012, 4.012, 4.398], [-4.012, 8.024, 4.398], [0.0, 0.0, 4.398], [0.0, 4.012, 4.398], [0.0, 8.024, 4.398], [-6.009, 4.02, 5.726], [2.018, 3.984, 5.689], [2.008, 7.977, 5.676], [-2.018, 4.057, 5.695], [-2.015, 8.013, 5.696], [-2.026, 1.999, 7.14], [2.08, 5.975, 7.247], [-2.017, 10.008, 7.249], [-5.966, 6.037, 7.296], [-2.115, 6.047, 7.305], [0.006, 5.981, 8.688], [-0.052, 1.922, 8.712], [-3.979, 2.036, 8.756], [-3.967, 9.954, 8.874], [-4.056, 6.166, 8.999], [-0.146, 3.956, 9.898], [0.161, 7.987, 9.923], [-3.971, 12.003, 10.056], [-4.075, 4.035, 10.066], [-4.005, 8.212, 10.583], [-2.03, 4.29, 11.315], [2.037, 7.515, 11.321], [1.674, 3.818, 11.33], [-1.672, 7.888, 11.341], [-6.03, 3.863, 11.647], [-2.441, 9.63, 12.973], [2.441, 5.583, 12.97], [-3.748, 3.564, 13.006], [-5.692, 6.115, 13.024], [-0.274, 0.214, 13.016], [-0.263, 3.546, 13.009], [0.254, 8.228, 13.02], [-2.333, 6.143, 13.037], [-2.007, 1.877, 14.058], [0.041, 5.88, 14.076], [-4.008, 7.851, 14.111], [-6.024, 3.852, 14.288], [1.66, 4.161, 15.402], [-1.702, 4.232, 15.402], [1.73, 7.54, 15.404], [-1.638, 7.585, 15.416], [-0.344, 10.159, 15.42], [0.365, 1.586, 15.437], [-3.734, 10.235, 15.444], [-4.291, 5.506, 15.444], [0.013, 5.875, 16.619], [-6.017, 3.861, 16.676], [-4.006, 7.874, 16.639], [-2.002, 1.869, 16.622], [-2.36, 6.15, 17.876], [3.648, 8.16, 17.886], [2.372, 5.587, 17.874], [-3.647, 3.582, 17.882], [0.288, 8.24, 17.874], [-5.731, 6.235, 17.887], [-0.273, 3.51, 17.875], [-2.282, 9.52, 17.889], [-4.008, 7.878, 19.11], [-2.002, 1.864, 19.095], [0.006, 5.875, 19.101], [-6.014, 3.868, 19.122], [1.646, 4.15, 20.333], [-0.36, 10.164, 20.336], [-1.638, 7.594, 20.333], [0.368, 1.581, 20.336], [-3.726, 10.249, 20.34], [-1.717, 4.232, 20.332], [-4.285, 5.51, 20.341], [1.73, 7.518, 20.332], [0.005, 5.873, 21.583], [-6.014, 3.868, 21.589], [-4.007, 7.88, 21.582], [-2.002, 1.864, 21.541]]}, "structure_relaxed_in_r2scan": {"lattice_angstrom": [[4.012, 8.024, 0.0], [-8.024, 4.012, 0.0], [0.022, 1.85, 38.405]], "species": ["Ta", "Ta", "Ta", "Ta", "Ta", "Ta", "Ta", "Ta", "Si", "Si", "Si", "Si", "Ta", "Ta", "Ta", "Ta", "Ta", "Ta", "Ta", "Ta", "P", "P", "Ta", "P", "P", "P", "In", "In", "In", "In", "In", "P", "P", "P", "P", "P", "Al", "Al", "Al", "Al", "Al", "P", "P", "P", "P", "P", "In", "In", "In", "In", "In", "P", "P", "P", "P", "P", "Al", "Al", "Al", "Al", "Al", "P", "P", "P", "P", "P", "In", "In", "In", "In", "In", "P", "P", "P", "P", "P", "Al", "Al", "Al", "Al", "Al", "P", "P", "P", "P", "P", "In", "In", "In", "In", "In", "P", "P", "P", "P", "P", "Al", "Al", "Al", "Al", "Al", "P", "P", "P", "P", "P", "Ta", "Ta", "Ta", "Ta", "Ta", "Ta", "Ta", "Ta", "Si", "Si", "Si", "Si", "Ta", "Ta", "Ta", "Ta", "Ta", "Ta", "Ta", "Ta", "Si", "Si", "Si", "Si", "Ta", "Ta", "Ta", "Ta", "Ta", "Ta", "Ta", "Ta", "Si", "Si", "Si", "Si", "Ta", "Ta", "Ta", "Ta", "Ta", "Ta", "Ta", "Ta", "Si", "Si", "Si", "Si"], "cartesian_positions_angstrom": [[-4.393, 10.344, -15.598], [0.276, 6.358, -15.618], [0.312, 9.726, -15.602], [-0.336, 1.667, -15.615], [-2.355, 7.684, -15.543], [-5.73, 4.355, -15.544], [-5.706, 7.711, -15.545], [-2.382, 4.325, -15.547], [1.972, 8.029, -14.458], [-4.043, 6.017, -14.237], [-0.038, 4.006, -14.218], [-2.035, 10.033, -14.194], [-1.682, 5.786, -13.18], [-6.396, 6.273, -13.167], [-4.266, 3.669, -13.153], [-3.801, 8.365, -13.157], [-3.825, 11.742, -13.17], [-0.233, 8.341, -13.152], [1.658, 5.775, -13.18], [-1.714, 2.222, -13.128], [1.981, 7.991, -11.834], [-2.38, 4.043, -11.446], [-4.043, 6.025, -11.47], [-5.678, 8.042, -11.44], [-6.039, 4.243, -11.441], [-2.037, 7.786, -11.438], [-1.965, 10.031, -10.083], [-2.01, 1.888, -9.956], [2.054, 6.163, -9.913], [-6.26, 6.126, -9.657], [-1.775, 5.91, -9.661], [-0.015, 10.01, -8.386], [-3.937, 10.048, -8.384], [-4.011, 6.018, -8.357], [-0.163, 2.022, -8.171], [0.165, 6.004, -8.181], [-4.02, 3.987, -7.062], [-3.991, 8.049, -7.061], [0.001, 8.075, -6.985], [-3.996, 11.982, -6.983], [0.003, 4.015, -6.885], [-5.998, 4.01, -5.712], [2.052, 4.005, -5.699], [2.013, 8.022, -5.699], [-2.044, 4.021, -5.696], [-2.012, 8.025, -5.713], [-2.006, 10.03, -4.14], [-6.018, 6.018, -4.14], [2.006, 6.018, -4.14], [-2.006, 2.006, -4.14], [-2.006, 6.018, -4.14], [0.0, 10.03, -2.588], [-4.012, 6.018, -2.588], [-4.012, 10.03, -2.588], [0.0, 2.006, -2.588], [0.0, 6.018, -2.588], [-4.012, 4.012, -1.294], [-4.012, 8.024, -1.294], [0.0, 0.0, -1.294], [0.0, 4.012, -1.294], [0.0, 8.024, -1.294], [-6.018, 4.012, 0.0], [2.006, 4.012, 0.0], [2.006, 8.024, 0.0], [-2.006, 4.012, 0.0], [-2.006, 8.024, 0.0], [-2.006, 10.03, 1.552], [-6.018, 6.018, 1.552], [2.006, 6.018, 1.552], [-2.006, 2.006, 1.552], [-2.006, 6.018, 1.552], [0.0, 10.03, 3.104], [-4.012, 6.018, 3.104], [-4.012, 10.03, 3.104], [0.0, 2.006, 3.104], [0.0, 6.018, 3.104], [-4.012, 4.012, 4.398], [-4.012, 8.024, 4.398], [0.0, 0.0, 4.398], [0.0, 4.012, 4.398], [0.0, 8.024, 4.398], [-6.008, 4.029, 5.716], [2.016, 3.987, 5.678], [2.007, 7.991, 5.673], [-2.017, 4.059, 5.692], [-2.011, 8.011, 5.686], [-2.024, 2.006, 7.156], [2.079, 5.98, 7.23], [-1.988, 10.01, 7.237], [-5.952, 6.043, 7.305], [-2.132, 6.05, 7.308], [0.007, 5.991, 8.668], [-0.044, 1.951, 8.719], [-3.974, 2.059, 8.772], [-3.957, 9.975, 8.82], [-4.054, 6.223, 8.998], [-0.124, 3.981, 9.906], [0.144, 7.998, 9.904], [-3.952, 12.004, 10.009], [-4.09, 4.093, 10.058], [-4.002, 8.345, 10.632], [-2.038, 4.26, 11.293], [2.056, 7.538, 11.274], [1.698, 3.827, 11.347], [-1.674, 7.856, 11.35], [-6.039, 3.867, 11.564], [-2.448, 9.639, 12.973], [2.469, 5.608, 12.959], [-3.803, 3.556, 13.004], [-5.714, 6.074, 13.047], [-0.225, 0.26, 12.991], [-0.297, 3.585, 12.984], [0.312, 8.196, 12.97], [-2.312, 6.113, 13.034], [-2.008, 1.885, 14.051], [0.054, 5.893, 14.081], [-4.017, 7.817, 14.075], [-6.031, 3.83, 14.291], [1.674, 4.187, 15.388], [-1.673, 4.21, 15.391], [1.695, 7.572, 15.397], [-1.692, 7.551, 15.41], [-0.354, 10.15, 15.431], [0.361, 1.564, 15.452], [-3.734, 10.198, 15.432], [-4.328, 5.506, 15.459], [0.012, 5.876, 16.614], [-6.033, 3.842, 16.681], [-4.025, 7.863, 16.632], [-2.011, 1.872, 16.623], [-2.358, 6.178, 17.886], [3.644, 8.187, 17.9], [2.358, 5.546, 17.889], [-3.68, 3.551, 17.897], [0.311, 8.217, 17.888], [-5.72, 6.212, 17.9], [-0.322, 3.523, 17.883], [-2.326, 9.519, 17.896], [-4.017, 7.864, 19.126], [-2.013, 1.861, 19.108], [-0.002, 5.867, 19.119], [-6.033, 3.856, 19.14], [1.653, 4.17, 20.369], [-0.362, 10.18, 20.342], [-1.662, 7.553, 20.37], [0.343, 1.548, 20.347], [-3.713, 10.213, 20.366], [-1.699, 4.215, 20.347], [-4.332, 5.517, 20.366], [1.692, 7.522, 20.345], [-0.006, 5.864, 21.621], [-6.029, 3.855, 21.63], [-4.019, 7.867, 21.622], [-2.016, 1.856, 21.559]]}}, {"contact_face": "(101)", "contact_strains_percent": [0.6, -2.4], "area_angstrom2": 96.6, "formula": "Al24In24P54Si31Ta64", "electron_barrier_eV": 1.23, "hole_barrier_eV": 1.0, "interface_energy_J_per_m2": 1.09, "k_mesh": [4, 2, 1], "largest_force_eV_per_angstrom": 0.077, "relaxation_settled": true, "thickest_mixed_layer_angstrom": 0.4, "contact_atoms": 95, "contact_atoms_over_3.6_angstrom_from_the_semiconductors": 64, "structure_from_the_learned_potential": {"lattice_angstrom": [[8.024, 0.0, 0.0], [0.0, 12.035, 0.0], [2.593, 0.406, 39.96]], "species": ["Ta", "Ta", "Ta", "Ta", "Si", "Si", "Si", "Si", "Ta", "Ta", "Ta", "Ta", "Ta", "Ta", "Ta", "Ta", "P", "Si", "Si", "Si", "Ta", "Ta", "Ta", "Ta", "P", "P", "P", "P", "In", "In", "In", "In", "In", "In", "P", "P", "P", "P", "P", "P", "Al", "Al", "Al", "Al", "Al", "Al", "P", "P", "P", "P", "P", "P", "In", "In", "In", "In", "In", "In", "P", "P", "P", "P", "P", "P", "Al", "Al", "Al", "Al", "Al", "Al", "P", "P", "P", "P", "P", "P", "In", "In", "In", "In", "In", "In", "P", "P", "P", "P", "P", "P", "Al", "Al", "Al", "Al", "Al", "Al", "P", "P", "P", "P", "P", "P", "In", "In", "In", "In", "In", "In", "P", "P", "P", "P", "P", "P", "Al", "Al", "Al", "Al", "Al", "Al", "P", "P", "P", "P", "P", "P", "P", "Ta", "Ta", "Ta", "Ta", "Si", "Si", "Ta", "Si", "Si", "Ta", "Ta", "Ta", "Ta", "Ta", "Ta", "Ta", "Si", "Si", "Si", "Si", "Ta", "Ta", "Ta", "Ta", "Ta", "Ta", "Ta", "Ta", "Si", "Si", "Si", "Si", "Ta", "Ta", "Ta", "Ta", "Ta", "Ta", "Ta", "Ta", "Si", "Si", "Si", "Si", "Ta", "Ta", "Ta", "Ta", "Ta", "Ta", "Ta", "Ta", "Si", "Si", "Si", "Si", "Ta", "Ta", "Ta", "Ta", "Ta", "Ta", "Ta", "Ta", "Si", "Si", "Si", "Si", "Ta", "Ta", "Ta", "Ta"], "cartesian_positions_angstrom": [[1.199, 8.405, -15.166], [5.205, 5.373, -15.139], [5.208, 11.394, -15.14], [1.18, 2.378, -15.098], [6.794, 7.452, -14.837], [6.781, 1.38, -14.81], [2.795, 10.464, -14.809], [2.765, 4.462, -14.758], [4.295, 2.376, -14.549], [4.388, 8.433, -14.543], [0.359, 11.421, -14.54], [0.338, 5.421, -14.393], [6.627, 3.324, -13.155], [2.815, 6.549, -13.144], [6.865, 9.473, -13.146], [2.782, 0.429, -13.111], [0.436, 7.504, -12.831], [4.405, 10.478, -12.789], [4.368, 4.529, -12.758], [0.4, 1.484, -12.722], [6.065, 6.465, -12.548], [2.041, 9.412, -12.54], [6.082, 0.331, -12.407], [1.941, 3.536, -12.405], [4.291, 2.24, -12.032], [0.412, 11.278, -11.978], [4.312, 8.226, -11.925], [7.886, 4.836, -11.84], [2.174, 5.747, -10.168], [5.929, 10.499, -9.998], [1.942, 2.433, -9.803], [6.036, 1.561, -9.762], [6.072, 6.205, -9.757], [1.93, 9.707, -9.749], [0.169, 6.047, -8.366], [4.01, 10.034, -8.304], [7.897, 10.054, -8.312], [3.982, 1.995, -8.296], [4.009, 5.993, -8.292], [8.017, 2.029, -8.224], [8.026, 8.025, -7.02], [4.023, 8.015, -7.006], [8.043, 4.08, -6.995], [4.048, 4.002, -6.986], [3.97, 12.031, -6.986], [-0.01, 12.029, -6.968], [5.992, 0.0, -5.695], [6.045, 4.022, -5.692], [6.027, 8.008, -5.704], [1.987, -0.008, -5.681], [2.029, 4.011, -5.696], [2.011, 8.038, -5.709], [6.018, 10.03, -4.14], [6.018, 2.006, -4.14], [6.018, 6.018, -4.14], [2.006, 10.03, -4.14], [2.006, 2.006, -4.14], [2.006, 6.018, -4.14], [0.0, 10.03, -2.588], [0.0, 2.006, -2.588], [0.0, 6.018, -2.588], [4.012, 10.03, -2.588], [4.012, 2.006, -2.588], [4.012, 6.018, -2.588], [0.0, 0.0, -1.294], [0.0, 4.012, -1.294], [0.0, 8.024, -1.294], [4.012, 12.035, -1.294], [4.012, 4.012, -1.294], [4.012, 8.024, -1.294], [6.018, 0.0, 0.0], [6.018, 4.012, 0.0], [6.018, 8.024, 0.0], [2.006, 0.0, 0.0], [2.006, 4.012, 0.0], [2.006, 8.024, 0.0], [6.018, 10.03, 1.552], [6.018, 2.006, 1.552], [6.018, 6.018, 1.552], [2.006, 10.03, 1.552], [2.006, 2.006, 1.552], [2.006, 6.018, 1.552], [0.0, 10.03, 3.104], [0.0, 2.006, 3.104], [0.0, 6.018, 3.104], [4.012, 10.03, 3.104], [4.012, 2.006, 3.104], [4.012, 6.018, 3.104], [0.0, 0.0, 4.398], [0.0, 4.012, 4.398], [0.0, 8.024, 4.398], [4.012, 12.035, 4.398], [4.012, 4.012, 4.398], [4.012, 8.024, 4.398], [6.009, -0.031, 5.715], [6.007, 4.003, 5.624], [6.013, 8.077, 5.681], [2.019, -0.04, 5.716], [2.013, 3.957, 5.701], [2.014, 8.063, 5.724], [5.989, 6.016, 7.128], [5.966, 2.037, 7.19], [1.984, 5.999, 7.199], [2.04, 1.941, 7.3], [6.027, 10.021, 7.337], [2.055, 10.055, 7.371], [7.958, 5.991, 8.656], [4.024, 5.957, 8.672], [7.967, 2.012, 8.709], [0.024, 10.037, 8.925], [4.063, 1.956, 8.888], [4.061, 10.026, 9.024], [7.976, 4.02, 9.992], [7.514, 0.077, 10.067], [7.97, 7.907, 10.072], [4.014, 7.842, 10.118], [4.032, 4.048, 10.115], [4.77, 0.025, 10.206], [1.972, 7.436, 11.261], [1.919, 4.314, 11.296], [6.058, 3.995, 11.378], [5.976, 7.676, 11.414], [0.964, 0.876, 11.779], [4.252, 1.139, 12.374], [0.052, 10.014, 12.572], [6.45, 11.897, 12.986], [2.422, 2.692, 13.069], [6.402, 5.815, 13.072], [2.335, 8.919, 13.174], [3.955, 10.866, 13.3], [7.902, 1.991, 13.407], [1.545, 5.852, 13.412], [3.952, 4.896, 13.416], [7.965, 7.845, 13.471], [5.533, 8.886, 13.637], [5.528, 2.856, 13.665], [1.511, 11.745, 13.878], [3.987, 6.94, 15.005], [0.003, 3.957, 15.022], [3.962, 0.866, 15.048], [7.946, 9.858, 15.173], [5.54, 10.871, 15.331], [1.524, 7.802, 15.354], [5.533, 4.842, 15.342], [1.514, 1.829, 15.357], [7.122, 0.869, 15.693], [3.103, 3.882, 15.708], [3.126, 9.915, 15.731], [7.103, 6.896, 15.738], [1.529, 5.773, 16.971], [5.545, 2.776, 16.954], [1.518, 11.818, 16.997], [5.528, 8.805, 16.975], [3.1, 7.849, 17.322], [7.11, 4.838, 17.324], [3.1, 1.837, 17.321], [7.095, 10.871, 17.361], [0.675, 8.789, 17.705], [4.678, 5.79, 17.655], [0.665, 2.78, 17.656], [4.67, 11.804, 17.667], [7.104, 6.895, 18.935], [3.096, 3.902, 18.932], [7.105, 0.898, 18.939], [3.101, 9.914, 18.943], [0.658, 10.866, 19.293], [4.674, 7.847, 19.282], [0.663, 4.843, 19.28], [4.671, 1.843, 19.276], [6.245, 9.909, 19.644], [2.242, 6.901, 19.629], [6.248, 3.901, 19.624], [2.238, 0.895, 19.631], [0.661, 8.796, 20.898], [4.663, 5.781, 20.909], [0.651, 2.785, 20.894], [4.669, 11.814, 20.892], [2.233, 10.859, 21.24], [6.245, 7.84, 21.244], [2.231, 4.837, 21.252], [6.238, 1.84, 21.243], [7.819, 11.809, 21.586], [3.808, 8.787, 21.585], [7.827, 5.781, 21.589], [3.81, 2.781, 21.594], [6.248, 9.914, 22.841], [2.242, 6.898, 22.867], [6.221, 3.914, 22.856], [2.23, 0.891, 22.846], [7.814, 1.828, 23.185], [3.817, 10.86, 23.178], [7.827, 7.841, 23.186], [3.791, 4.844, 23.242], [5.371, 0.9, 23.555], [1.375, 9.917, 23.55], [5.382, 6.908, 23.562], [1.365, 3.886, 23.578]]}, "structure_relaxed_in_r2scan": {"lattice_angstrom": [[8.024, 0.0, 0.0], [0.0, 12.035, 0.0], [2.672, 0.401, 40.008]], "species": ["Ta", "Ta", "Ta", "Ta", "Si", "Si", "Si", "Si", "Ta", "Ta", "Ta", "Ta", "Ta", "Ta", "Ta", "Ta", "P", "Si", "Si", "Si", "Ta", "Ta", "Ta", "Ta", "P", "P", "P", "P", "In", "In", "In", "In", "In", "In", "P", "P", "P", "P", "P", "P", "Al", "Al", "Al", "Al", "Al", "Al", "P", "P", "P", "P", "P", "P", "In", "In", "In", "In", "In", "In", "P", "P", "P", "P", "P", "P", "Al", "Al", "Al", "Al", "Al", "Al", "P", "P", "P", "P", "P", "P", "In", "In", "In", "In", "In", "In", "P", "P", "P", "P", "P", "P", "Al", "Al", "Al", "Al", "Al", "Al", "P", "P", "P", "P", "P", "P", "In", "In", "In", "In", "In", "In", "P", "P", "P", "P", "P", "P", "Al", "Al", "Al", "Al", "Al", "Al", "P", "P", "P", "P", "P", "P", "P", "Ta", "Ta", "Ta", "Ta", "Si", "Si", "Ta", "Si", "Si", "Ta", "Ta", "Ta", "Ta", "Ta", "Ta", "Ta", "Si", "Si", "Si", "Si", "Ta", "Ta", "Ta", "Ta", "Ta", "Ta", "Ta", "Ta", "Si", "Si", "Si", "Si", "Ta", "Ta", "Ta", "Ta", "Ta", "Ta", "Ta", "Ta", "Si", "Si", "Si", "Si", "Ta", "Ta", "Ta", "Ta", "Ta", "Ta", "Ta", "Ta", "Si", "Si", "Si", "Si", "Ta", "Ta", "Ta", "Ta", "Ta", "Ta", "Ta", "Ta", "Si", "Si", "Si", "Si", "Ta", "Ta", "Ta", "Ta"], "cartesian_positions_angstrom": [[1.206, 8.438, -15.154], [5.227, 5.392, -15.135], [5.229, 11.42, -15.108], [1.225, 2.401, -15.082], [6.825, 7.451, -14.829], [6.836, 1.396, -14.781], [2.837, 10.472, -14.79], [2.813, 4.471, -14.738], [4.359, 2.384, -14.537], [4.434, 8.444, -14.535], [0.405, 11.417, -14.52], [0.381, 5.418, -14.407], [6.694, 3.355, -13.117], [2.834, 6.555, -13.12], [6.863, 9.456, -13.118], [2.808, 0.436, -13.094], [0.481, 7.489, -12.847], [4.425, 10.468, -12.754], [4.415, 4.525, -12.74], [0.425, 1.463, -12.72], [6.113, 6.467, -12.525], [2.086, 9.401, -12.508], [6.1, 0.341, -12.412], [2.008, 3.498, -12.412], [4.328, 2.259, -12.02], [0.42, 11.267, -11.964], [4.352, 8.232, -11.937], [7.953, 4.871, -11.816], [2.134, 5.798, -10.174], [5.947, 10.513, -10.013], [1.954, 2.436, -9.798], [6.047, 1.575, -9.781], [6.028, 6.162, -9.742], [1.934, 9.703, -9.722], [0.148, 6.028, -8.368], [4.033, 10.038, -8.32], [7.888, 10.042, -8.315], [3.994, 1.988, -8.302], [3.956, 5.996, -8.296], [8.018, 2.016, -8.244], [8.011, 8.009, -7.021], [4.012, 8.019, -7.005], [8.033, 4.062, -6.997], [4.028, 3.999, -6.988], [3.976, 12.026, -6.988], [-0.012, 12.023, -6.973], [5.993, 0.002, -5.69], [6.031, 4.022, -5.695], [6.015, 8.009, -5.702], [1.987, -0.007, -5.684], [2.015, 4.006, -5.692], [1.997, 8.04, -5.708], [6.018, 10.03, -4.14], [6.018, 2.006, -4.14], [6.018, 6.018, -4.14], [2.006, 10.03, -4.14], [2.006, 2.006, -4.14], [2.006, 6.018, -4.14], [0.0, 10.03, -2.588], [0.0, 2.006, -2.588], [0.0, 6.018, -2.588], [4.012, 10.03, -2.588], [4.012, 2.006, -2.588], [4.012, 6.018, -2.588], [0.0, 0.0, -1.294], [0.0, 4.012, -1.294], [0.0, 8.024, -1.294], [4.012, 12.035, -1.294], [4.012, 4.012, -1.294], [4.012, 8.024, -1.294], [6.018, 0.0, 0.0], [6.018, 4.012, 0.0], [6.018, 8.024, 0.0], [2.006, 0.0, 0.0], [2.006, 4.012, 0.0], [2.006, 8.024, 0.0], [6.018, 10.03, 1.552], [6.018, 2.006, 1.552], [6.018, 6.018, 1.552], [2.006, 10.03, 1.552], [2.006, 2.006, 1.552], [2.006, 6.018, 1.552], [0.0, 10.03, 3.104], [0.0, 2.006, 3.104], [0.0, 6.018, 3.104], [4.012, 10.03, 3.104], [4.012, 2.006, 3.104], [4.012, 6.018, 3.104], [0.0, 0.0, 4.398], [0.0, 4.012, 4.398], [0.0, 8.024, 4.398], [4.012, 12.035, 4.398], [4.012, 4.012, 4.398], [4.012, 8.024, 4.398], [6.008, -0.023, 5.721], [6.008, 4.007, 5.633], [6.013, 8.076, 5.681], [2.015, -0.034, 5.718], [2.009, 3.958, 5.706], [2.01, 8.076, 5.726], [5.987, 6.021, 7.126], [5.946, 2.042, 7.196], [1.961, 6.009, 7.182], [2.013, 1.941, 7.296], [6.01, 10.018, 7.329], [2.039, 10.063, 7.374], [7.949, 6.006, 8.671], [4.005, 5.981, 8.646], [7.944, 2.007, 8.727], [0.0, 10.041, 8.922], [4.031, 1.96, 8.893], [4.046, 10.049, 9.019], [7.957, 4.035, 9.997], [7.501, 0.068, 10.067], [7.968, 7.917, 10.081], [4.041, 7.866, 10.083], [4.008, 4.069, 10.058], [4.723, 0.037, 10.221], [1.999, 7.465, 11.238], [1.91, 4.328, 11.293], [6.014, 4.009, 11.356], [5.968, 7.682, 11.42], [0.953, 0.857, 11.774], [4.216, 1.112, 12.398], [0.053, 10.014, 12.602], [6.412, 11.88, 12.996], [2.404, 2.729, 13.087], [6.442, 5.779, 13.071], [2.339, 8.898, 13.174], [3.946, 10.872, 13.286], [7.895, 1.964, 13.413], [1.55, 5.895, 13.439], [3.939, 4.899, 13.424], [7.936, 7.847, 13.465], [5.546, 8.907, 13.644], [5.507, 2.867, 13.644], [1.526, 11.761, 13.872], [3.934, 6.961, 15.01], [-0.072, 3.97, 15.023], [3.928, 0.878, 15.071], [7.918, 9.885, 15.183], [5.506, 10.869, 15.343], [1.482, 7.812, 15.365], [5.489, 4.847, 15.335], [1.483, 1.844, 15.366], [7.113, 0.856, 15.704], [3.078, 3.876, 15.699], [3.092, 9.907, 15.738], [7.067, 6.89, 15.728], [1.508, 5.815, 16.993], [5.52, 2.81, 16.975], [1.5, 11.857, 17.04], [5.511, 8.843, 17.01], [3.094, 7.862, 17.344], [7.108, 4.853, 17.338], [3.104, 1.86, 17.343], [7.099, 10.886, 17.386], [0.682, 8.816, 17.714], [4.686, 5.817, 17.651], [0.687, 2.812, 17.659], [4.688, 11.84, 17.67], [7.109, 6.888, 18.985], [3.107, 3.903, 18.985], [7.118, 0.898, 18.982], [3.108, 9.905, 18.988], [0.684, 10.878, 19.32], [4.697, 7.848, 19.301], [0.691, 4.851, 19.299], [4.701, 1.856, 19.296], [6.286, 9.895, 19.657], [2.284, 6.889, 19.642], [6.294, 3.894, 19.637], [2.285, 0.89, 19.649], [0.688, 8.828, 20.941], [4.687, 5.811, 20.959], [0.679, 2.815, 20.941], [4.692, 11.842, 20.93], [2.277, 10.872, 21.283], [6.289, 7.849, 21.287], [2.28, 4.842, 21.295], [6.293, 1.849, 21.282], [7.89, 11.842, 21.614], [3.869, 8.824, 21.606], [7.898, 5.806, 21.607], [3.889, 2.81, 21.617], [6.312, 9.908, 22.884], [2.308, 6.885, 22.91], [6.292, 3.901, 22.91], [2.292, 0.881, 22.902], [7.905, 1.834, 23.238], [3.9, 10.868, 23.22], [7.912, 7.847, 23.229], [3.886, 4.846, 23.282], [5.481, 0.874, 23.581], [1.476, 9.905, 23.586], [5.486, 6.896, 23.601], [1.483, 3.867, 23.609]]}}], "notes_on_the_results": {"notes": ["in cells 1 and 2 the two interfaces together are rich in the semiconductor's anions, as the search could choose among a face's endings and add atoms; a real contact with fewer to draw on could have another barrier", "the search could add or remove atoms at the chemical potentials given, as if from a reservoir, and the interface energy includes what that gained; had the two crystals been their only source, with pure elements left over or the alloy's proportions shifted, the same cells would give 1.46 J/m², or less if those elements reacted in turn", "along (001) this ordered alloy is a stack of pure planes, and the search tried only three of each face's four endings, so which parent compound's layer meets the contact, and a surplus of up to a plane, may come from that limit or from only a slight preference"]}, "run_times": ["structure search with the learned potential PET-MAD, 2 runs (154 to 197 atoms): 690 to 872 s each on 16 vCPUs (AMD EPYC).", "r²SCAN relaxation in our DFT code, 2 runs (154 to 197 atoms): 182 to 581 s each on 16 vCPUs (AMD EPYC).", "r²SCAN single point in our DFT code (154 atoms): 940 s on 16 vCPUs (AMD EPYC).", "r²SCAN single point in our DFT code (197 atoms): 195 s on 16 vCPUs (AMD EPYC)."]}